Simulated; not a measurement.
{"formula": "Y2ZnIn3", "space_group": "P6_3/mmc", "property": "electric field gradients and quadrupole couplings", "method": {"name": "r²SCAN", "program": "dft", "known_error": "In our tests on 74 crystals, 83 quadrupole couplings of various elements lay typically 10% from the measured ones, and within 25% four times in five, though small ones can be far off."}, "notes": ["The gradients are for atoms at rest. Vzz is the tensor's principal value of largest size. A coupling is the size of eQVzz/h, for the isotope's tabulated quadrupole moment Q (Stone, IAEA, INDC(NDS)-0833, 2021). A site's number counts its element's sites in the structure's order.", "Spin–orbit coupling is left out, which can move the gradients at and beside In. In our tests it moved some heavy elements' by next to nothing, and Bi's in Bi₂Se₃ by over half."], "caution": "Some of these results are doubtful; see the notes after them.", "structure": {"cell": {"a": 4.74, "c": 14.806}, "sites": [["Y", "4e", 0, 0, 0.1301], ["Zn", "2c", "1/3", "2/3", 0.25], ["In", "2d", "1/3", "2/3", 0.75], ["In", "4f", "1/3", "2/3", 0.0218]], "relaxed_in": "r²SCAN", "starting_structure": "a calculated one, made by putting other elements into a structure from the Materials Project or the Crystallography Open Database and relaxing it with the learned potential PET-OMat"}, "values": {"sites": {"Y": {"Vzz_1e21_V_per_m2": -3.74, "asymmetry": 0.0}, "Zn": {"Vzz_1e21_V_per_m2": 3.91, "asymmetry": 0.0, "isotope": "67Zn", "quadrupole_coupling_size_MHz": 11.5, "highest_NQR_line_MHz": 3.46}, "In1": {"Vzz_1e21_V_per_m2": 11.8, "asymmetry": 0.0, "Vzz_axis": "along c", "isotope": "115In", "quadrupole_coupling_size_MHz": 219, "highest_NQR_line_MHz": 36.6}, "In2": {"Vzz_1e21_V_per_m2": 4.59, "asymmetry": 0.0, "Vzz_axis": "along c", "isotope": "115In", "quadrupole_coupling_size_MHz": 85.6, "highest_NQR_line_MHz": 14.3}}}, "ground_state": {"method": "r²SCAN", "program": "dft", "energy_above_hull_meV_per_atom": 50, "magnetic_order": "none"}, "notes_on_the_results": {"notes": ["By Löwdin's projections, In1's p orbital along the axis of Vzz holds 0.77 electrons, and the two across it 1.02 each on average; In2's p orbital along the axis of Vzz holds 0.83 electrons, and the two across it 0.77 each on average. These counts move charge from anions to cations, so they compare only between sites with like neighbours, and to about 0.03 electron. In our tests such counts followed large changes of a gradient, but not always those of about 10%.", "At Y and Zn, a coarser mesh of k-points may change the gradient by up to a quarter, or by 0.04 × 10²¹ V/m² where it is small."]}, "run_times": {"this_property": ["r²SCAN single point with electric field gradients (12 atoms, 980 k-points): 13 s on 16 vCPUs (Intel Xeon).", "r²SCAN single point with electric field gradients (12 atoms, 484 k-points): 23 s on 4 vCPUs (AMD EPYC).", "r²SCAN single point (12 atoms, 484 k-points): 33 s on 4 vCPUs (AMD EPYC).", "Together these used 7.2 vCPU-minutes."]}}